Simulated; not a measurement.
{"formula": "HfTa3C2", "space_group": "P-3m1", "property": "relaxed structure and formation energy", "method": {"name": "r²SCAN", "program": "dft", "known_error": "On alloys and other crystals with few anions or none in our tests, it missed measured formation enthalpies by 0.05 eV per atom and volumes by 1.5% on average. Its competing phases and elements may have used one too. Put on one zero, their energies agreed within 0.13 meV per atom in nine of ten, but about one magnetic run in fifty ended in another state."}, "notes": ["A learned potential took the relaxation's first steps, and DFT finished it. No distortion of lower symmetry was looked for, except any that an order of spins or orbitals brings, so the crystal may be unstable against one.", "The values with spin–orbit coupling rest on a further run, with no atom moved. All the others leave it out.", "The hull is built from a list of measured and predicted phases of these elements, in the same method. Most of those were relaxed by a learned potential and then loosely by DFT, which in a few left the potential's cell as it was.", "In our tests the cohesive energies of 22 transition metals missed by 0.4 eV per atom on average, and a compound carries its elements' errors in proportion.", "The states at the Fermi level are averaged over about 0.1 eV.", "A label such as C1 counts that element's sites, in the structure's order.", "The formation energy is relative to hcp Hf, bcc Ta and graphite.", "Our list of phases has no other structure of this formula, so none was compared."], "values": {"formation_energy_eV_per_atom": -0.691, "energy_above_hull_meV_per_atom": 35, "cohesive_energy_eV_per_atom": 8.27, "band_gap_eV": 0.0, "states_at_fermi_level_per_eV_per_atom": 0.38, "unenhanced_sommerfeld_coefficient_mJ_per_K2_per_mol_of_atoms": 0.89, "density_g_per_cm3": 14.36, "volume_Å3_per_atom": 14.36, "magnetic_order": "none", "formation_energy_with_spin_orbit_eV_per_atom": -0.701, "band_gap_with_spin_orbit_eV": 0.0, "states_at_fermi_level_with_spin_orbit_per_eV_per_atom": 0.38, "dimensions_of_bonding": 3, "is_polar": false, "nearest_neighbours_Å": {"Ta–C": 2.19, "Hf–C": 2.27}, "neighbours": {"Hf": "3 C at 2.27 Å and 12 Ta (3 at 3.04, 6 at 3.15 and 3 at 3.17 Å)", "Ta": "3 C at 2.19 Å, 4 Hf (1 at 3.04, 2 at 3.15 and 1 at 3.17 Å) and 8 Ta (2 at 3.05, 2 at 3.14 and 4 at 3.15 Å)", "C1": "6 Ta at 2.19 Å [CTa₆ octahedron]", "C2": "4 Ta at 2.19 Å and 2 Hf at 2.27 Å [CTa₄Hf₂ octahedron]"}, "lowest_mixture_of_other_formulas": [{"formula": "Ta2C", "space_group": "P-3m1", "share_of_atoms": 0.583, "formation_energy_eV_per_atom": -0.698, "structure_is_from": "the Materials Project"}, {"formula": "Hf6C5", "space_group": "C2/m", "share_of_atoms": 0.306, "formation_energy_eV_per_atom": -1.04, "structure_is_from": "Alexandria"}, {"formula": "Ta", "space_group": "P-42_1m", "share_of_atoms": 0.111, "formation_energy_eV_per_atom": -0.01, "lies_below_the_elements_reference": true, "structure_is_from": "the Materials Project"}], "energy_above_that_mixture_meV_per_atom": 35}, "structure": {"cell": {"a": 6.292, "c": 5.026}, "sites": [["Hf", "2d", "1/3", "2/3", 0.2719], ["Ta", "6i", 0.1663, 0.8337, 0.7558], ["C", "1a", 0, 0, 0], ["C", "3e", 0.5, 0, 0]], "relaxed_in": "r²SCAN", "before_relaxation": {"source": "a calculated one from the Alexandria database", "space_group": "P-3m1", "cell": {"a": 6.318, "c": 5.05}, "sites": [["Hf", "2d", "1/3", "2/3", 0.2702], ["Ta", "6i", 0.1663, 0.8337, 0.7562], ["C", "1a", 0, 0, 0], ["C", "3e", 0.5, 0, 0]]}}, "notes_on_the_results": {"notes": ["The relaxed crystal is itself among the listed phases, one from Alexandria.", "No lower state came from starting with parallel spins."]}, "run_times": {"relaxation_and_ground_state": ["The learned potential PET-MAD, first guess at the structure, which DFT may not use (12 atoms): 11 s on 4 vCPUs (Intel Xeon).", "r²SCAN single point, 5 runs (12 atoms): from 7 s (243 k-points, light settings) to 14 s (80 k-points, spin-polarised) on 4 vCPUs (AMD EPYC), summing to 55 s.", "r²SCAN relaxation (12 atoms, 243 k-points, 6 steps): 9 s on 16 vCPUs (AMD EPYC).", "r²SCAN single point with band energies (12 atoms, 384 k-points, bands at 165 k-points): 10 s on 16 vCPUs (AMD EPYC).", "r²SCAN single point with density of states (12 atoms, 150 k-points, 1,200-point k-mesh for the density of states): 9 s on 16 vCPUs (AMD EPYC).", "r²SCAN+SOC single point with density of states (12 atoms, 150 k-points, 1,200-point k-mesh for the density of states): 26 s on 16 vCPUs (AMD EPYC).", "Together these used 19 vCPU-minutes."]}}